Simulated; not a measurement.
{"formula": "Ce2O2Te", "space_group": "I4/mmm", "property": "magnetic ordering temperature, exchange couplings and magnons", "method": {"name": "r²SCAN fit to collinear orders' energies, with a classical Monte Carlo", "program": "The DFT code and UppASD 6.0.2", "known_error": "Our tests had too few crystals with such spins to give its error."}, "notes": ["These values belong to the calculated collinear order, which may well not be the real one, and another order would have others.", "The couplings are from the energies of collinear orders, with the relaxed crystal held. 20 runs were made, in cells of up to 20 atoms. The k-meshes have 45 to 147 points. The order's distortion, which is averaged out of the structure, is left out of these runs too. It lowers the calculated order, so the model can understate that order's stability and its ordering temperature.", "The Curie–Weiss temperature is much rougher than an ordering temperature, and can have the wrong sign where couplings compete.", "With the same couplings, quantum spins S would have mean-field and Curie–Weiss temperatures (S + 1)/S times as large as these classical ones.", "The remaining notes are on the crystal's structure and ground state.", "r²SCAN leaves the 4f electron of trivalent Ce at the Fermi level, which can make an insulator a metal. A partly filled 4f shell has several states in r²SCAN, and a calculation can end in one that is up to 0.1 eV per atom above the lowest.", "Beside the open 4f shell of trivalent Ce, Eu or Yb, the gap in r²SCAN usually opens at the 4f levels, and was 4 to 8 times too narrow in our tests on five oxides.", "r²SCAN can choose the wrong magnetic order, or give one to a crystal that really has none."], "caution": "Some of these results are doubtful; see the notes after them.", "structure": {"cell": {"a": 4.079, "c": 12.968}, "sites": [["Ce", "4e", 0, 0, 0.3414], ["O", "4d", 0, 0.5, 0.25], ["Te", "2a", 0, 0, 0]], "relaxed_in": "r²SCAN", "starting_structure": "a measured one from the Crystallography Open Database"}, "values": {"curie_temperature_K": null}, "ground_state": {"method": "r²SCAN", "program": "dft", "energy_above_hull_meV_per_atom": 0, "magnetic_order": "ferromagnetic", "kind_of_order_is_decided_in_this_method": false}, "notes_on_the_results": {"notes": ["The fit is too poor for any of the figures below to be given as a value. Such a misfit comes from couplings of more than two spins, from orbitals that are filled differently in different orders, or from longer couplings than could be fitted.", "They are fitted to E = −Σ J e·e over pairs of unit vectors, so a positive J favours parallel spins. There are 7 couplings, out to 7.1 Å, which take in those of longer bonds. Of the couplings, 6 are too small to tell from none, and taken as none. The fit misses the energies by 20 meV per spin, where those energies span 68 meV per spin. The spins are Ce 1.0 μB, by the orders' net moments. Spin–orbit coupling is left out, and the functional describes the f moments of Ce badly, so what follows may be far from the truth.", "The chief couplings in meV, each with the first atom's number of such neighbours: Ce–Ce −8.8 (4 at 5.77 Å).", "All of one atom's couplings add up to: Ce −35.3 meV.", "Cooled in UppASD, the model ends in a spiral or canted state, 35 meV per spin below this order. In that state the Ce–Ce pairs at 5.77 Å that are parallel in this order have a mean cosine of −1.00. The gain is under twice what the fit misses its own energies by, so it doesn't show which state is really lower.", "In a classical Monte Carlo (UppASD) the cooled state orders at 62 K, against 137 K in mean field. That state isn't the collinear order that was calculated. In one direction its order has next to no stiffness, since its layers or chains are hardly coupled or since couplings cancel, and a lone layer or chain of such spins never quite orders. So the Monte Carlo's figure is only an estimate: the temperature at which the order spreads across the finite sample that was simulated, or across one of its layers. Whether and where the real crystal orders would depend on its anisotropy and on quantum fluctuations, which are left out. The Curie–Weiss temperature is −137 K.", "The remaining notes are on the crystal's structure and ground state.", "A distortion to a lower symmetry strains the crystal by up to 0.6% and shifts atoms by up to 0.03 Å, which is averaged out in the structure that is given."]}, "run_times": {"this_property": ["r²SCAN single point, 17 runs (spin-polarised): from 17 s (5 atoms, 147 k-points) to 4.4 min (20 atoms, 45 k-points) on 4 vCPUs (AMD EPYC), summing to 28 min.", "r²SCAN single point, 3 runs (20 atoms, 48 k-points, spin-polarised): 6.7 to 7.9 min each on 16 vCPUs (AMD EPYC), summing to 22 min.", "UppASD, classical Heisenberg Monte Carlo temperature scan with the model's ground state (4 spins and 8 couplings per cell, supercells of some thousands of spins): 71 s on 16 vCPUs (AMD EPYC).", "Together these used 8.1 vCPU-hours."]}}